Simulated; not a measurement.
{"material": "HfNBr on SnS", "family": "stacked monolayers of unlike semiconductors", "design": {"first": "SnS", "second": "HfNBr"}, "what": "The band offsets of one monolayer on another. The barrier for an electron is the second sheet's conduction edge less the first's, and for a hole the first's valence edge less the second's. Where a sheet's two faces are of different elements, the one named last faces the other sheet. A polar sheet's free structure may be given either way up. No sheet's stability was tested. Structures are Cartesian, in Å.", "method": "Each free sheet is relaxed in r²SCAN+rVV10 within its structure type, after a rough relaxation in PBEsol. Its band edges against the vacuum are HSE06's, with r²SCAN's shift by spin–orbit coupling. A slightly strained common cell, relaxed in r²SCAN+rVV10, adds the dipole that joining makes. It stands for a twisted or incommensurate stack, on which the spacing and binding depend. The sheets' mixing of states and screening of each other are left out, as are excitons, and an alloy is one ordered cell. All is in VASP, without spin polarisation.", "check_against_measurements": {"summary": "No barrier for electrons was scored against a measurement in this family. Five between dichalcogenides of Mo, W or Pt were missed by 0.07 eV on average (Baranowski 2017, Li 2021, Catanzaro 2023, Zhao 2024, Zhang 2025). The one that was found for another sheet, from MoS₂ into BN, is converted from two measurements for holes that disagree (Xing 2020, Huberich 2026), and the calculation is 1.3 eV under their mean. The barrier for holes failed its check, mostly through doubtful measurements that it missed by up to 2.8 eV, as from WSe₂ into SnS₂ (Zribi 2019). It was 0.4 to 0.5 eV too small into BN from three dichalcogenides (Ulstrup 2019, Sushko 2020, Magorrian 2022), and 0.4 too large from MoSe₂ into PbI₂ (Xiao 2020). From WS₂ into GaS it is 0.97 eV, against 0.58 for stoichiometric GaS and 0.92 for a sulphur-poor film (Lu 2021). The least change below is a guess from those misses. No binding energy was checked.", "properties": {"barrier for electrons": {"bar": "unchecked", "least_change_taken_as_resolved": "0.6 eV"}}, "failed": {"barrier for holes": "an error in a change of 1.12 eV, against a bar of 0.35 and 1.07 for predicting no change, mostly through three doubtful measurements among nine"}}, "first": {"name": "SnS", "formula": "SnS", "structure_type": "puckered, like black phosphorus", "edges_against_the_facing_vacuum_eV": {"r2SCAN": {"valence": -4.925, "conduction": -3.03}, "HSE06": {"valence": -5.128, "conduction": -2.912}, "HSE06_with_spin_orbit_shift": {"valence": -5.123, "conduction": -2.997}}, "edges_in_this_cell's_zone": ["0.56 Å⁻¹ from Γ", "0.66 Å⁻¹ from Γ"], "gap_eV": 2.126, "least_direct_gap_eV": 2.324, "vacuum_rise_from_far_to_facing_side_eV": -0.0, "before_relaxing": {"symbols": ["Sn", "S", "Sn", "S"], "cell": [[4.026, 0.0, 0.0], [0.0, 4.4408, 0.0], [0.0, 0.0, 16.5864]], "positions": [[0.0, 0.177632, 9.5864], [2.013, 2.042768, 9.5864], [2.013, 2.398032, 7.0], [0.0, -0.177632, 7.0]]}, "relaxed": {"symbols": ["Sn", "S", "Sn", "S"], "cell": [[3.966142, 0.0, 0.0], [0.0, 4.347258, 0.0], [0.0, 0.0, 16.953471]], "positions": [[0.0, 0.215361, 9.953471], [1.983071, 1.958268, 9.53263], [1.983071, 2.38899, 7.0], [0.0, 4.131897, 7.420841]]}}, "second": {"name": "HfNBr", "formula": "HfNBr", "structure_type": "like β-ZrNCl", "edges_against_the_facing_vacuum_eV": {"r2SCAN": {"valence": -6.532, "conduction": -4.19}, "HSE06": {"valence": -6.974, "conduction": -3.95}, "HSE06_with_spin_orbit_shift": {"valence": -6.949, "conduction": -3.977}}, "edges_in_this_cell's_zone": ["0.17 Å⁻¹ from Γ", "K"], "gap_eV": 2.972, "least_direct_gap_eV": 3.448, "vacuum_rise_from_far_to_facing_side_eV": 0.0, "before_relaxing": {"symbols": ["Br", "Hf", "N", "N", "Hf", "Br"], "cell": [[3.62, 0.0, 0.0], [-1.81, 3.135012, 0.0], [0.0, 0.0, 20.620879]], "positions": [[1.81, 1.045004, 7.0], [0.0, 0.0, 9.010439], [-0.0, 2.090008, 9.460439], [0.0, 0.0, 11.160439], [-0.0, 2.090008, 11.610439], [1.81, 1.045004, 13.620879]]}, "relaxed": {"symbols": ["Br", "Hf", "N", "N", "Hf", "Br"], "cell": [[3.603052, 0.0, 0.0], [-1.801526, 3.120334, 0.0], [0.0, 0.0, 20.526347]], "positions": [[1.801526, 1.040111, 7.0], [0.0, -0.0, 8.972012], [0.0, 2.080223, 9.402258], [0.0, -0.0, 11.124088], [0.0, 2.080223, 11.554334], [1.801526, 1.040111, 13.526347]]}}, "alignment": "type II, with electrons in HfNBr and holes in SnS, 1.02 eV apart", "barriers_from_first_into_second_eV": {"electron": -1.108, "hole": 1.954}, "stack": {"principal_strains": [[0.0005, -0.0114], [0.0118, -0.0005]], "spacing_A": 3.511, "rigid_binding_meV_per_A2": 14.78, "rise_of_second_sheet_by_the_dipole_eV": -0.128, "before_relaxing": {"symbols": ["Sn", "S", "Sn", "S", "Sn", "S", "Sn", "S", "Sn", "S", "Sn", "S", "Sn", "S", "Sn", "S", "Sn", "S", "Sn", "S", "Sn", "S", "Sn", "S", "Sn", "S", "Sn", "S", "Sn", "S", "Sn", "S", "Br", "Hf", "N", "N", "Hf", "Br", "Br", "Hf", "N", "N", "Hf", "Br", "Br", "Hf", "N", "N", "Hf", "Br", "Br", "Hf", "N", "N", "Hf", "Br", "Br", "Hf", "N", "N", "Hf", "Br", "Br", "Hf", "N", "N", "Hf", "Br", "Br", "Hf", "N", "N", "Hf", "Br", "Br", "Hf", "N", "N", "Hf", "Br", "Br", "Hf", "N", "N", "Hf", "Br", "Br", "Hf", "N", "N", "Hf", "Br", "Br", "Hf", "N", "N", "Hf", "Br", "Br", "Hf", "N", "N", "Hf", "Br"], "cell": [[9.5446, 0.0, 0.0], [-2.848087, 14.294328, 0.0], [0.0, 0.0, 27.331818]], "positions": [[1.282098, 12.41902, 9.953471], [2.022753, 9.915867, 9.53263], [2.412652, 9.738834, 7.0], [4.827435, 10.809263, 7.420841], [5.217334, 10.632229, 9.953471], [5.957989, 8.129076, 9.53263], [6.347888, 7.952043, 7.0], [-0.781929, 9.022472, 7.420841], [-0.39203, 8.845438, 9.953471], [0.348625, 6.342285, 9.53263], [0.738524, 6.165252, 7.0], [3.153307, 7.235681, 7.420841], [3.543206, 7.058647, 9.953471], [4.28386, 4.555494, 9.53263], [4.67376, 4.378461, 7.0], [7.088542, 5.44889, 7.420841], [7.478442, 5.271856, 9.953471], [8.219096, 2.768703, 9.53263], [8.608995, 2.59167, 7.0], [1.479179, 3.662099, 7.420841], [1.869078, 3.485065, 9.953471], [2.609732, 0.981912, 9.53263], [2.999632, 0.804879, 7.0], [5.414414, 1.875308, 7.420841], [5.804313, 1.698274, 9.953471], [3.696881, 13.489449, 9.53263], [4.08678, 13.312416, 7.0], [9.34965, 0.088517, 7.420841], [-2.653137, 14.205811, 9.953471], [-1.912483, 11.702658, 9.53263], [-1.522584, 11.525625, 7.0], [0.892199, 12.596054, 7.420841], [0.215843, 11.287811, 20.331818], [0.880787, 13.273134, 18.359806], [2.257752, 11.684875, 17.92956], [0.880787, 13.273134, 16.20773], [2.257752, 11.684875, 15.777484], [0.215843, 11.287811, 13.805471], [3.634717, 10.096617, 20.331818], [4.299661, 12.08194, 18.359806], [5.676626, 10.493681, 17.92956], [4.299661, 12.08194, 16.20773], [5.676626, 10.493681, 15.777484], [3.634717, 10.096617, 13.805471], [7.053591, 8.905423, 20.331818], [-1.826065, 10.890746, 18.359806], [-0.4491, 9.302487, 17.92956], [-1.826065, 10.890746, 16.20773], [-0.4491, 9.302487, 15.777484], [7.053591, 8.905423, 13.805471], [0.927865, 7.714229, 20.331818], [1.592809, 9.699552, 18.359806], [2.969774, 8.111293, 17.92956], [1.592809, 9.699552, 16.20773], [2.969774, 8.111293, 15.777484], [0.927865, 7.714229, 13.805471], [4.346739, 6.523035, 20.331818], [5.011682, 8.508358, 18.359806], [6.388648, 6.920099, 17.92956], [5.011682, 8.508358, 16.20773], [6.388648, 6.920099, 15.777484], [4.346739, 6.523035, 13.805471], [7.765612, 5.331841, 20.331818], [-1.114044, 7.317164, 18.359806], [0.262922, 5.728905, 17.92956], [-1.114044, 7.317164, 16.20773], [0.262922, 5.728905, 15.777484], [7.765612, 5.331841, 13.805471], [1.639887, 4.140647, 20.331818], [2.30483, 6.12597, 18.359806], [3.681796, 4.537711, 17.92956], [2.30483, 6.12597, 16.20773], [3.681796, 4.537711, 15.777484], [1.639887, 4.140647, 13.805471], [5.05876, 2.949453, 20.331818], [5.723704, 4.934776, 18.359806], [7.100669, 3.346517, 17.92956], [5.723704, 4.934776, 16.20773], [7.100669, 3.346517, 15.777484], [5.05876, 2.949453, 13.805471], [8.477634, 1.758259, 20.331818], [-0.402022, 3.743582, 18.359806], [0.974944, 2.155323, 17.92956], [-0.402022, 3.743582, 16.20773], [0.974944, 2.155323, 15.777484], [8.477634, 1.758259, 13.805471], [2.351908, 0.567065, 20.331818], [3.016852, 2.552388, 18.359806], [4.393817, 0.964129, 17.92956], [3.016852, 2.552388, 16.20773], [4.393817, 0.964129, 15.777484], [2.351908, 0.567065, 13.805471], [2.922695, 13.670199, 20.331818], [6.435726, 1.361194, 18.359806], [4.964604, 14.067263, 17.92956], [6.435726, 1.361194, 16.20773], [4.964604, 14.067263, 15.777484], [2.922695, 13.670199, 13.805471], [6.341569, 12.479005, 20.331818], [0.31, 0.17, 18.359806], [-1.161122, 12.876069, 17.92956], [0.31, 0.17, 16.20773], [-1.161122, 12.876069, 15.777484], [6.341569, 12.479005, 13.805471]]}, "relaxed": {"symbols": ["Sn", "S", "Sn", "S", "Sn", "S", "Sn", "S", "Sn", "S", "Sn", "S", "Sn", "S", "Sn", "S", "Sn", "S", "Sn", "S", "Sn", "S", "Sn", "S", "Sn", "S", "Sn", "S", "Sn", "S", "Sn", "S", "Br", "Hf", "N", "N", "Hf", "Br", "Br", "Hf", "N", "N", "Hf", "Br", "Br", "Hf", "N", "N", "Hf", "Br", "Br", "Hf", "N", "N", "Hf", "Br", "Br", "Hf", "N", "N", "Hf", "Br", "Br", "Hf", "N", "N", "Hf", "Br", "Br", "Hf", "N", "N", "Hf", "Br", "Br", "Hf", "N", "N", "Hf", "Br", "Br", "Hf", "N", "N", "Hf", "Br", "Br", "Hf", "N", "N", "Hf", "Br", "Br", "Hf", "N", "N", "Hf", "Br", "Br", "Hf", "N", "N", "Hf", "Br"], "cell": [[9.5446, 0.0, 0.0], [-2.848087, 14.294328, 0.0], [0.0, 0.0, 26.969507]], "positions": [[1.276531, 12.446188, 9.961899], [2.028066, 9.905029, 9.561691], [2.410633, 9.753911, 7.013891], [4.831981, 10.79668, 7.425194], [5.218134, 10.652688, 9.967197], [5.959577, 8.114844, 9.555078], [6.343443, 7.972937, 7.006951], [-0.774968, 9.005541, 7.42511], [-0.402422, 8.865218, 9.96799], [0.352166, 6.324558, 9.558999], [0.731261, 6.185679, 7.010652], [3.16237, 7.218241, 7.407539], [3.522443, 7.082249, 9.949779], [4.292869, 4.538945, 9.560979], [4.667799, 4.392603, 7.012889], [7.093187, 5.434506, 7.38612], [7.452989, 5.293494, 9.926603], [8.227494, 2.751241, 9.553858], [8.605028, 2.601138, 7.007987], [1.483621, 3.64725, 7.397346], [1.858772, 3.49258, 9.934104], [2.620237, 0.96296, 9.541259], [2.99638, 0.820284, 7.0], [5.421999, 1.858475, 7.41818], [5.798678, 1.707001, 9.956959], [3.712038, 13.471049, 9.547604], [4.083905, 13.32916, 7.005702], [9.359224, 0.06965, 7.424849], [-2.655284, 14.22574, 9.967121], [-1.895865, 11.687877, 9.559639], [-1.524532, 11.541117, 7.013168], [0.895327, 12.586091, 7.42037], [0.211959, 11.290087, 19.967887], [0.880528, 13.272667, 17.999659], [2.25016, 11.686418, 17.573858], [0.887816, 13.270622, 15.853008], [2.256831, 11.683084, 15.429936], [0.213006, 11.276209, 13.463561], [3.628458, 10.099482, 19.968357], [4.298631, 12.082452, 17.999067], [5.668045, 10.496419, 17.575904], [4.30626, 12.080496, 15.853352], [5.676167, 10.492595, 15.430383], [3.629685, 10.089045, 13.462842], [7.047792, 8.905765, 19.969384], [-1.827478, 10.891308, 18.001052], [-0.457662, 9.306136, 17.578139], [-1.820334, 10.889377, 15.856713], [-0.449432, 9.302985, 15.431921], [7.053436, 8.901605, 13.456614], [0.923831, 7.716147, 19.968827], [1.591538, 9.700557, 18.001792], [2.962522, 8.115494, 17.578396], [1.598387, 9.696933, 15.8577], [2.970215, 8.112463, 15.434156], [0.937674, 7.706772, 13.457161], [4.34037, 6.525121, 19.96877], [5.010465, 8.510566, 18.002675], [6.381934, 6.923631, 17.580705], [5.019089, 8.507383, 15.858299], [6.391093, 6.92088, 15.440172], [4.36611, 6.513168, 13.474384], [7.759828, 5.331155, 19.969507], [-1.11391, 7.31968, 18.004619], [0.256, 5.730067, 17.58218], [-1.103821, 7.319277, 15.860866], [0.265458, 5.728713, 15.443368], [7.781408, 5.330287, 13.492964], [1.636009, 4.141207, 19.969076], [2.30589, 6.127739, 18.004879], [3.673904, 4.537305, 17.58063], [2.315756, 6.128281, 15.862713], [3.683106, 4.536817, 15.440826], [1.64261, 4.151994, 13.490543], [5.05251, 2.949901, 19.968652], [5.723538, 4.934727, 18.005033], [7.092405, 3.345484, 17.580335], [5.733041, 4.933724, 15.864587], [7.101697, 3.345486, 15.438587], [5.055073, 2.962026, 13.470127], [8.471893, 1.756407, 19.969111], [-0.402234, 3.74137, 18.005418], [0.967761, 2.153699, 17.57923], [-0.393951, 3.738629, 15.864446], [0.975404, 2.154027, 15.435278], [8.479593, 1.762051, 13.454991], [2.348202, 0.56744, 19.96811], [3.016706, 2.549624, 18.003135], [4.386877, 0.96334, 17.574759], [3.023886, 2.546788, 15.85934], [4.394014, 0.963319, 15.429371], [2.357684, 0.566429, 13.450053], [2.916517, 13.671484, 19.967294], [6.434525, 1.35918, 18.000874], [4.957212, 14.068435, 17.574269], [6.442448, 1.357611, 15.854644], [4.96543, 14.067095, 15.428597], [2.928458, 13.669334, 13.45278], [6.335763, 12.478653, 19.96797], [0.309084, 0.168568, 18.001243], [-1.168347, 12.877431, 17.575331], [0.317411, 0.167268, 15.854824], [-1.161202, 12.875193, 15.430608], [6.344528, 12.47269, 13.459198]]}}, "run_times": ["r²SCAN+rVV10 relaxation of a free sheet in VASP, on 8×8 k-points (4 atoms): 1,563 s on 16 vCPUs (AMD EPYC).", "r²SCAN and HSE06 bands of a free sheet in VASP, on 12×12 k-points (4 atoms): 526 s on 16 vCPUs (AMD EPYC).", "r²SCAN bands of a free sheet with spin–orbit coupling in VASP, on 36×36 k-points, 2 runs (4 to 6 atoms): 774 to 2,094 s each on 16 vCPUs (AMD EPYC).", "r²SCAN+rVV10 relaxation of a free sheet in VASP, on 9×9 k-points (6 atoms): 407 s on 16 vCPUs (AMD EPYC).", "r²SCAN and HSE06 bands of a free sheet in VASP, on 18×18 k-points (6 atoms): 1,938 s on 16 vCPUs (AMD EPYC).", "r²SCAN+rVV10 search for the stack's spacing in VASP, on 3×2 k-points (104 atoms): 6,719 s on 60 vCPUs (Intel Xeon).", "r²SCAN+rVV10 relaxation of the stack in VASP, on 3×2 k-points (104 atoms): 3,104 s on 60 vCPUs (Intel Xeon).", "r²SCAN+rVV10 energy and dipole of the stack in VASP, on 3×2 k-points (104 atoms): 906 s on 60 vCPUs (AMD EPYC).", "r²SCAN+rVV10 energy and dipole of the stack's lower sheet in VASP, on 3×2 k-points (32 atoms): 421 s on 60 vCPUs (Intel Xeon).", "r²SCAN+rVV10 energy and dipole of the stack's upper sheet in VASP, on 3×2 k-points (72 atoms): 1,448 s on 60 vCPUs (AMD EPYC)."]}